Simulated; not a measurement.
{"material": "amorphous Hf₅₇Ti₄₃ oxide", "family": "amorphous high-κ oxides", "design": {"base": "Hf", "second": "Ti", "second_percent": 43, "third": null, "third_percent": 0, "fourth": null, "fourth_percent": 0, "nitrogen": 0}, "nominal_atomic_percent": {"Hf": 19.0, "O": 66.67, "Ti": 14.33}, "method": "One cell of this glass, which learned potentials quenched from the melt and DFT then relaxed. One cell's values scatter about the glass's. Springs kept the hot anions from pairing. So fast a quench leaves more disorder than a real glass has, and the composition may really crystallise or unmix. VASP then calculated the cells in r²SCAN+rVV10 at one k-point, without spin. A cell counts as relaxed if no force is over 0.15 eV/Å. A learned potential proposes how the ions follow a strain or a field, and directions in which it slides are pinned. That can leave one cell's modulus a fifth too high. The moduli are Voigt's averages, an upper bound. Neighbours are counted within 1.32 times the cation's usual distance to its three nearest anions, and their means are over the cations. The mean bond length averages each kind of bond's median. The formation energy is from the elements' crystals and molecules, whose runs had their own cutoff and k-meshes, with no correction. The electrons' responses are plain r²SCAN's. The spectrum is of independent electrons on a finer mesh, with the empty bands raised by HSE06's shift. Tauc's line is fitted where α is 30,000 to 200,000 per cm, and no gap is given where it ends well below the cells' lowest transitions. The index is at 633 nm, from ε∞ in a finite field, with that spectrum's dispersion.", "check_against_measurements": {"summary": "Against measurements on dense films and bulk glasses of oxides and oxynitrides, this method's mean error, and its root-mean-square error in a change, were: density 1% low and 5% (45 cases); Young's modulus 18% low and 21% (29 cases); index 1% high and 3% (34 cases); dielectric constant κ 3% low and 37% (76 cases); Tauc gap 13% low and 23% (31 cases, and 1 with no value). Over amorphous materials of all sorts, they were 1% high and 2% for 50 bond lengths, and 1% high and 13% for 53 coordination numbers. No formation energy or thermal conductivity was compared.", "properties": {"density": {"bar": "met", "least_change_taken_as_resolved": "12%"}, "Young's modulus": {"bar": "missed, with an error in a change of 21% (23% among films), against a bar of 11% and 64% for predicting no change", "least_change_taken_as_resolved": "26%"}, "refractive index": {"bar": "missed, with an error in a change of 4.1% among films, against a bar of 3.5% and 19% for predicting no change", "least_change_taken_as_resolved": "7%"}, "dielectric constant κ": {"bar": "missed, with an error in a change of 37% (45% among films), against a bar of 15% and 90% for predicting no change", "least_change_taken_as_resolved": "57%"}, "Tauc gap": {"bar": "missed, with an error in a change of 23%, against a bar of 9% and 39% for predicting no change", "least_change_taken_as_resolved": "26%"}, "mean bond length": {"bar": "missed, with an error in a change of 2.7% among films, against a bar of 2% and 22% for predicting no change", "least_change_taken_as_resolved": "4%"}, "mean coordination number": {"bar": "missed, with an error in a change of 13% (15% among films), against a bar of 10% and 69% for predicting no change", "least_change_taken_as_resolved": "17%"}}}, "atoms_in_the_cell": {"Hf": 19, "O": 66, "Ti": 14}, "density_g_per_cm3": 7.259, "youngs_modulus_gpa": 126.032, "mean_coordination": 5.97, "mean_bond_length_angstrom": 2.038, "formation_energy_ev_per_atom": -3.541, "bulk_modulus_gpa": 132.009, "shear_modulus_gpa": 46.996, "failures": [], "structure_from_the_learned_potential": {"cubic_cell_side_angstrom": 10.558, "positions_angstrom": {"Hf": [[8.86, 3.447, 9.751], [7.971, 6.147, 7.017], [0.458, 0.903, 4.709], [1.677, 6.787, 6.624], [8.917, 3.356, 2.352], [7.681, 0.504, 4.694], [7.269, 6.607, 10.244], [4.251, 7.243, 9.097], [6.38, 9.087, 7.995], [2.849, 3.101, 7.021], [10.44, 6.235, 1.247], [5.952, 8.839, 2.909], [4.873, 6.266, 5.659], [6.16, 1.5, 1.737], [6.699, 1.721, 7.628], [8.906, 9.427, 2.081], [0.809, 0.666, 0.216], [4.031, 1.361, 9.715], [3.644, 0.502, 4.052]], "O": [[5.667, 0.207, 3.731], [0.616, 7.912, 4.92], [6.856, 7.32, 1.702], [5.207, 2.684, 0.272], [2.216, 4.104, 3.528], [9.648, 7.589, 2.617], [3.491, 5.51, 10.07], [3.645, 4.515, 5.834], [3.139, 3.331, 9.139], [6.745, 2.261, 5.674], [1.95, 1.619, 3.319], [8.502, 1.956, 8.373], [9.197, 7.429, 0.051], [9.741, 9.539, 8.346], [1.635, 8.37, 7.853], [3.322, 1.191, 7.773], [3.635, 6.626, 7.296], [7.631, 4.75, 3.198], [3.021, 7.166, 4.94], [6.956, 10.443, 6.606], [0.053, 2.36, 1.324], [9.707, 10.261, 0.529], [8.112, 5.034, 8.877], [8.693, 4.384, 5.829], [7.856, 2.483, 0.772], [7.073, 10.156, 1.588], [4.528, 2.316, 2.877], [2.609, 10.351, 9.861], [5.631, 7.1, 3.901], [0.508, 1.332, 8.947], [7.506, 2.096, 3.273], [2.51, 1.975, 0.671], [7.611, 9.171, 3.942], [5.977, 8.133, 9.83], [10.243, 5.078, 3.1], [6.395, 5.026, 6.333], [1.789, 9.986, 4.176], [9.08, 4.805, 0.816], [1.18, 2.754, 5.889], [8.011, 7.681, 8.439], [9.562, 0.125, 3.471], [3.659, 9.983, 5.796], [0.503, 5.551, 5.429], [6.158, 7.513, 6.728], [1.595, 4.713, 1.053], [0.192, 3.781, 9.461], [5.844, 0.463, 8.945], [1.581, 9.809, 1.565], [10.101, 2.684, 3.901], [5.448, 3.146, 8.291], [10.14, 6.671, 7.521], [5.702, 5.802, 8.959], [1.649, 7.072, 2.324], [4.319, 9.051, 8.133], [1.774, 4.923, 7.654], [6.215, 5.067, 0.705], [3.751, 2.107, 5.339], [5.441, 4.609, 4.127], [9.293, 0.932, 5.911], [0.911, 6.543, 9.973], [1.058, 0.158, 6.6], [4.197, 5.55, 2.229], [8.509, 6.987, 5.272], [4.593, 0.242, 0.952], [3.816, 9.086, 2.883], [3.468, 7.799, 0.4]], "Ti": [[1.716, 2.893, 1.945], [9.906, 6.698, 4.299], [3.197, 9.541, 0.947], [10.117, 7.801, 8.869], [3.936, 3.542, 4.128], [4.981, 4.23, 9.75], [1.644, 4.757, 9.451], [2.119, 8.232, 3.774], [6.131, 5.702, 2.516], [2.795, 9.971, 7.331], [10.094, 0.573, 7.649], [0.652, 4.007, 4.585], [2.904, 6.134, 1.271], [7.204, 3.939, 5.019]]}}, "structure_relaxed_by_dft": {"cubic_cell_side_angstrom": 10.539, "positions_angstrom": {"Hf": [[8.844, 3.425, 9.721], [7.952, 6.136, 7.029], [0.447, 0.889, 4.69], [1.644, 6.782, 6.614], [8.908, 3.338, 2.346], [7.658, 0.499, 4.669], [7.28, 6.589, 10.231], [4.247, 7.236, 9.08], [6.386, 9.086, 8.011], [2.882, 3.107, 7.009], [10.43, 6.2, 1.246], [5.947, 8.823, 2.902], [4.856, 6.289, 5.657], [6.164, 1.492, 1.718], [6.654, 1.715, 7.573], [8.887, 9.386, 2.061], [0.798, 0.661, 0.233], [4.021, 1.354, 9.7], [3.646, 0.502, 4.068]], "O": [[5.661, 0.208, 3.72], [0.602, 7.903, 4.925], [6.874, 7.318, 1.703], [5.212, 2.684, 0.25], [2.232, 4.089, 3.526], [9.642, 7.563, 2.605], [3.5, 5.494, 10.048], [3.659, 4.526, 5.82], [3.118, 3.316, 9.13], [6.721, 2.27, 5.63], [1.962, 1.609, 3.332], [8.446, 1.972, 8.325], [9.203, 7.39, 0.036], [9.63, 9.537, 8.256], [1.564, 8.356, 7.884], [3.295, 1.184, 7.768], [3.601, 6.658, 7.275], [7.644, 4.755, 3.206], [3.004, 7.148, 4.923], [6.927, 10.428, 6.58], [0.046, 2.337, 1.327], [9.719, 10.149, 0.479], [8.095, 5.021, 8.862], [8.682, 4.362, 5.883], [7.848, 2.466, 0.755], [7.071, 10.149, 1.577], [4.527, 2.311, 2.867], [2.582, 10.342, 9.859], [5.627, 7.102, 3.905], [0.454, 1.316, 8.949], [7.51, 2.08, 3.248], [2.514, 1.973, 0.679], [7.611, 9.143, 3.924], [5.962, 8.103, 9.828], [10.239, 5.061, 3.089], [6.38, 5.043, 6.311], [1.796, 9.966, 4.2], [9.07, 4.776, 0.805], [1.203, 2.744, 5.888], [7.994, 7.672, 8.437], [9.55, 0.123, 3.435], [3.651, 9.954, 5.808], [0.501, 5.543, 5.418], [6.114, 7.519, 6.755], [1.597, 4.684, 1.059], [0.19, 3.764, 9.425], [5.832, 0.474, 8.933], [1.59, 9.826, 1.613], [10.105, 2.68, 3.89], [5.372, 3.124, 8.224], [10.118, 6.649, 7.529], [5.697, 5.775, 8.926], [1.645, 7.054, 2.319], [4.297, 9.062, 8.157], [1.784, 4.913, 7.625], [6.229, 5.061, 0.719], [3.783, 2.107, 5.344], [5.449, 4.615, 4.104], [9.264, 0.96, 5.872], [0.949, 6.504, 9.973], [1.031, 0.155, 6.595], [4.199, 5.573, 2.223], [8.487, 6.958, 5.27], [4.589, 0.246, 0.945], [3.812, 9.07, 2.889], [3.444, 7.786, 0.39]], "Ti": [[1.716, 2.879, 1.954], [9.885, 6.681, 4.289], [3.191, 9.526, 0.956], [10.116, 7.828, 8.839], [3.959, 3.542, 4.117], [4.971, 4.222, 9.707], [1.645, 4.735, 9.425], [2.113, 8.221, 3.765], [6.136, 5.701, 2.515], [2.774, 9.959, 7.339], [10.041, 0.594, 7.616], [0.674, 3.988, 4.59], [2.894, 6.119, 1.257], [7.209, 3.953, 5.018]]}}, "run_times": ["melt and quench on the learned potential PET-MAD-S 1.6 (with VASP's single points, to correct its pressure), 4 runs (99 atoms): 7,879 to 8,243 s each on 4 vCPUs (AMD EPYC).", "r²SCAN+rVV10 relaxation in VASP, 6 runs (99 to 102 atoms): 317 to 4,921 s each on 16 vCPUs (AMD EPYC, Intel Xeon).", "r²SCAN response to a field in VASP, 4 runs (99 to 102 atoms): 1,523 to 2,436 s each on 16 vCPUs (AMD EPYC).", "r²SCAN+rVV10 force constants in VASP, 4 runs (99 to 102 atoms): 743 to 2,047 s each on 16 vCPUs (AMD EPYC).", "r²SCAN+rVV10 elastic constants in VASP, 6 runs (99 to 102 atoms): 1,845 to 4,396 s each on 16 vCPUs (AMD EPYC, Intel Xeon).", "HSE06 levels in VASP, 4 runs (99 to 102 atoms): 198 to 542 s each on 16 vCPUs (AMD EPYC, Intel Xeon).", "r²SCAN optical spectrum in VASP, 4 runs (99 to 102 atoms): 709 to 1,212 s each on 16 vCPUs (AMD EPYC).", "melt and quench on the learned potential PET-MAD-S 1.6, 2 runs (102 atoms): 4,275 to 4,494 s each on 4 vCPUs (Intel Xeon)."]}